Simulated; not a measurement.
{"series": "S adatoms on faces of Rh", "what_changes": "the face", "about": "These values are gathered from the members' own records, and the series may have further members that aren't given here. A pair of members is compared in the methods that have both. The methods disagree on it if two put it in opposite orders, each by more than any stated margin, and it's otherwise too close to tell if one is within that margin. Signs are counted likewise. A percentage is null where the mean size is within the margin. Agreement between methods doesn't show that they're right.", "quantities": [{"quantity": "barrier for hopping, in the easiest direction, in eV", "methods_and_checks": ["Plane-wave PAW in the DFT code. Sites and paths were searched on a learned potential that was corrected to each member's first method, and were converged in every semilocal one, while any hybrid's values are single points. A barrier for hopping is the highest saddle on the lowest route that was found from the adatom's lowest site to a copy of it, less that site's energy. On flat faces, mostly of metals, r²SCAN+rVV10's barriers have a median error of 26% against 87 measurements, which misses our mark of 20%."], "members": [{"member": "Rh(100)", "note": "Its own record lists a doubt.", "r²SCAN+rVV10": 1.155, "PBEsol": 1.234, "RPBE": 1.012}, {"member": "Rh(110)", "note": "Its own record lists a doubt.", "PBEsol": 0.44, "r²SCAN+rVV10": 0.414, "RPBE": 0.356}, {"member": "Rh(111)", "note": "Its own record lists a doubt.", "PBEsol": 0.505, "r²SCAN+rVV10": 0.502, "RPBE": 0.472}], "agreement": {"margin": 0.02, "all methods": {"on_each_member's_sign": {"agree": 3, "disagree": 0}, "on_each_pair's_order": {"agree": 3, "disagree": 0}}, "PBEsol against r²SCAN+rVV10": {"on_each_member's_sign": {"agree": 3, "disagree": 0}, "on_each_pair's_order": {"agree": 3, "disagree": 0}, "mean_difference": 0.036, "mean_absolute_difference_as_percent_of_the_mean_size": 5.2, "mean_absolute_difference_in_changes_between_members_as_percent_of_their_mean_size": 10.3}, "RPBE against r²SCAN+rVV10": {"on_each_member's_sign": {"agree": 3, "disagree": 0}, "on_each_pair's_order": {"agree": 3, "disagree": 0}, "mean_difference": -0.077, "mean_absolute_difference_as_percent_of_the_mean_size": 11.2, "mean_absolute_difference_in_changes_between_members_as_percent_of_their_mean_size": 15.2}}}, {"quantity": "adsorption energy, in eV", "methods_and_checks": ["Plane-wave PAW in the DFT code. Sites and paths were searched on a learned potential that was corrected to each member's first method, and were converged in every semilocal one, while any hybrid's values are single points. An adsorption energy is from the clean slab and the free atom, and is negative where the atom binds. Against 26 measured adsorption energies of metal atoms, nearly all on metals, r²SCAN+rVV10's median error is 26% (0.53 eV; always guessing the measured median gives 15%), and it binds too strongly in 21. That misses our mark of 10%."], "members": [{"member": "Rh(100)", "note": "Its own record lists a doubt.", "r²SCAN+rVV10": -6.383, "PBEsol": -6.672, "RPBE": -5.519}, {"member": "Rh(110)", "note": "Its own record lists a doubt.", "PBEsol": -6.196, "r²SCAN+rVV10": -5.746, "RPBE": -4.992}, {"member": "Rh(111)", "note": "Its own record lists a doubt.", "PBEsol": -6.028, "r²SCAN+rVV10": -5.705, "RPBE": -4.999}], "agreement": {"margin": 0.02, "all methods": {"on_each_member's_sign": {"agree": 3, "disagree": 0}, "on_each_pair's_order": {"agree": 2, "disagree": 0, "too_close_to_tell": 1}}, "PBEsol against r²SCAN+rVV10": {"on_each_member's_sign": {"agree": 3, "disagree": 0}, "on_each_pair's_order": {"agree": 3, "disagree": 0}, "mean_difference": -0.354, "mean_absolute_difference_as_percent_of_the_mean_size": 6.0, "mean_absolute_difference_in_changes_between_members_as_percent_of_their_mean_size": 23.7}, "RPBE against r²SCAN+rVV10": {"on_each_member's_sign": {"agree": 3, "disagree": 0}, "on_each_pair's_order": {"agree": 2, "disagree": 0, "too_close_to_tell": 1}, "mean_difference": 0.775, "mean_absolute_difference_as_percent_of_the_mean_size": 13.0, "mean_absolute_difference_in_changes_between_members_as_percent_of_their_mean_size": 23.3}}}]}